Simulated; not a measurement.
{"formula": "MoCrB", "space_group": "Pnma", "property": "electric field gradients and quadrupole couplings", "method": {"name": "r²SCAN", "program": "dft", "known_error": "In our tests on 74 crystals, 83 quadrupole couplings of various elements lay typically 10% from the measured ones, and within 25% four times in five, though small ones can be far off."}, "notes": ["The gradients are for atoms at rest. Vzz is the tensor's principal value of largest size. A coupling is the size of eQVzz/h, for the isotope's tabulated quadrupole moment Q (Stone, IAEA, INDC(NDS)-0833, 2021).", "The remaining notes are on the crystal's structure and ground state.", "r²SCAN puts the magnetic metals Cr, Fe and Co too low in energy beside many of their compounds, so one that has been made can seem unstable, most of all where that element is among its competing phases."], "caution": "Some of these results are doubtful; see the notes after them.", "values": {"sites": {"Mo": {"Vzz_1e21_V_per_m2": 2.67, "asymmetry": 0.46, "isotope": "95Mo", "quadrupole_coupling_size_MHz": 1.42, "highest_NQR_line_MHz": 0.411}, "Cr": {"Vzz_1e21_V_per_m2": 2.07, "asymmetry": 0.3, "isotope": "53Cr", "quadrupole_coupling_size_MHz": 7.52, "highest_NQR_line_MHz": 3.81}, "B": {"Vzz_1e21_V_per_m2": 0.23, "asymmetry": 0.78, "Vzz_axis": "at 75° to its shortest bond (to Cr)", "isotope": "11B", "quadrupole_coupling_size_MHz": 0.229, "highest_NQR_line_MHz": 0.125}}}, "structure": {"cell": {"a": 5.891, "b": 3.049, "c": 7.114}, "sites": [["Mo", "4c", 0.0319, 0.25, 0.1712], ["Cr", "4c", 0.138, 0.25, 0.5569], ["B", "4c", 0.2628, 0.25, 0.8591]], "relaxed_in": "r²SCAN", "starting_structure": "a calculated one from the Open Quantum Materials Database"}, "ground_state": {"method": "r²SCAN", "program": "dft", "energy_above_hull_meV_per_atom": 35, "magnetic_order": "none"}, "notes_on_the_results": {"notes": ["By Löwdin's projections, B's p orbital along the axis of Vzz holds 0.91 electrons, and the two across it 0.91 each on average. These counts move charge from anions to cations, so they compare only between sites with like neighbours, and to about 0.03 electron. In our tests an imbalance of under 0.2 electron followed the gradient poorly.", "At Mo and Cr, a coarser mesh of k-points may change the gradient by up to a quarter, or by 0.04 × 10²¹ V/m² where it is small."]}, "run_times": {"this_property": ["r²SCAN single point with electric field gradients (12 atoms, 1,440 k-points): 14 s on 16 vCPUs (AMD EPYC).", "r²SCAN single point with electric field gradients (12 atoms, 660 k-points): 23 s on 4 vCPUs (AMD EPYC).", "r²SCAN single point (12 atoms, 660 k-points): 30 s on 4 vCPUs (AMD EPYC).", "Together these used 7.3 vCPU-minutes."]}}